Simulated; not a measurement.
{"series": "A free film of Hf0.5Zr0.5O2, 6 layers of cations thick, with 4 in each, at its crystal's own lattice, with 2 × (H2O taken up) on each face of the cell, doped with 1 × (2 N for O and 1 O vacancy) in the cell", "what_changes": "the phase and its face", "about": "These values are gathered from the members' own records, and the series may have further members that aren't given here. A pair of members is compared in the methods that have both. The methods disagree on it if two put it in opposite orders, each by more than any stated margin, and it's otherwise too close to tell if one is within that margin. Signs are counted likewise. A percentage is null where the mean size is within the margin. Agreement between methods doesn't show that they're right.", "quantities": [{"quantity": "the segregation energy from the middle to the top layer, in eV for each atom of the first-named dopant", "methods_and_checks": ["Single points, in VASP unless another code is named, on r²SCAN+rVV10 structures that the learned potential PET-MAD searched, at 0 K with static nuclei. One-shot HSE06 is HSE06's energy and levels on r²SCAN+rVV10's orbitals, without self-consistency. Each member is in the lowest form that was found to keep its phase and its dopants' depth, and their sites in those needn't be alike. r²SCAN+rVV10's segregation energies, against 4 estimated from annealed surfaces (Y in ZrO2 and Al2O3, Ca in MgO and Mg in Al2O3): 143% off on average (our mark is 50%), and 3 are too large in size; 4 of 4 have the right sign. This missed our marks. Their trends across dopants, and the solution energies, are unchecked. A search with twice the effort, from another seed, found a lower form, by over 0.05 eV a cell, in 3 of 35 of the dopants' depths that keep their phase. The largest gain was 1.05 eV a cell, or 70% of their mean solution energy."], "members": [{"member": "monoclinic (P2₁/c), (-111)", "r²SCAN+rVV10": -2.077, "r²SCAN": -2.035, "PBEsol": -1.806, "LDA": -1.887, "one-shot HSE06": -1.901}, {"member": "tetragonal (P4₂/nmc), (101)", "note": "Its record lists doubts.", "r²SCAN+rVV10": -1.465, "r²SCAN": -1.451, "PBEsol": -1.19, "LDA": -1.184, "one-shot HSE06": -1.308}], "agreement": {"margin": 0.03, "all methods": {"on_each_member's_sign": {"agree": 2, "disagree": 0}, "on_each_pair's_order": {"agree": 1, "disagree": 0}}, "r²SCAN against r²SCAN+rVV10": {"on_each_member's_sign": {"agree": 2, "disagree": 0}, "on_each_pair's_order": {"agree": 1, "disagree": 0}, "mean_difference": 0.028, "mean_absolute_difference_as_percent_of_the_mean_size": 1.6, "mean_absolute_difference_in_changes_between_members_as_percent_of_their_mean_size": 4.6}, "PBEsol against r²SCAN+rVV10": {"on_each_member's_sign": {"agree": 2, "disagree": 0}, "on_each_pair's_order": {"agree": 1, "disagree": 0}, "mean_difference": 0.273, "mean_absolute_difference_as_percent_of_the_mean_size": 15.4, "mean_absolute_difference_in_changes_between_members_as_percent_of_their_mean_size": 0.7}, "LDA against r²SCAN+rVV10": {"on_each_member's_sign": {"agree": 2, "disagree": 0}, "on_each_pair's_order": {"agree": 1, "disagree": 0}, "mean_difference": 0.236, "mean_absolute_difference_as_percent_of_the_mean_size": 13.3, "mean_absolute_difference_in_changes_between_members_as_percent_of_their_mean_size": 14.9}, "one-shot HSE06 against r²SCAN+rVV10": {"on_each_member's_sign": {"agree": 2, "disagree": 0}, "on_each_pair's_order": {"agree": 1, "disagree": 0}, "mean_difference": 0.166, "mean_absolute_difference_as_percent_of_the_mean_size": 9.4, "mean_absolute_difference_in_changes_between_members_as_percent_of_their_mean_size": 3.1}}}, {"quantity": "the segregation energy from the middle to the second layer, in eV for each atom of the first-named dopant", "methods_and_checks": ["Single points, in VASP unless another code is named, on r²SCAN+rVV10 structures that the learned potential PET-MAD searched, at 0 K with static nuclei. One-shot HSE06 is HSE06's energy and levels on r²SCAN+rVV10's orbitals, without self-consistency. Each member is in the lowest form that was found to keep its phase and its dopants' depth, and their sites in those needn't be alike. r²SCAN+rVV10's segregation energies, against 4 estimated from annealed surfaces (Y in ZrO2 and Al2O3, Ca in MgO and Mg in Al2O3): 143% off on average (our mark is 50%), and 3 are too large in size; 4 of 4 have the right sign. This missed our marks. Their trends across dopants, and the solution energies, are unchecked. A search with twice the effort, from another seed, found a lower form, by over 0.05 eV a cell, in 3 of 35 of the dopants' depths that keep their phase. The largest gain was 1.05 eV a cell, or 70% of their mean solution energy."], "members": [{"member": "monoclinic (P2₁/c), (-111)", "r²SCAN+rVV10": -0.046, "r²SCAN": -0.038, "PBEsol": -0.051, "LDA": -0.063, "one-shot HSE06": -0.026}, {"member": "tetragonal (P4₂/nmc), (101)", "note": "Its record lists doubts.", "r²SCAN+rVV10": -0.132, "r²SCAN": -0.126, "PBEsol": -0.078, "LDA": -0.067, "one-shot HSE06": -0.089}], "agreement": {"margin": 0.03, "all methods": {"on_each_member's_sign": {"agree": 1, "disagree": 0, "too_close_to_tell": 1}, "on_each_pair's_order": {"agree": 0, "disagree": 0, "too_close_to_tell": 1}}, "r²SCAN against r²SCAN+rVV10": {"on_each_member's_sign": {"agree": 2, "disagree": 0}, "on_each_pair's_order": {"agree": 1, "disagree": 0}, "mean_difference": 0.007, "mean_absolute_difference_as_percent_of_the_mean_size": 7.9, "mean_absolute_difference_in_changes_between_members_as_percent_of_their_mean_size": 2.3}, "PBEsol against r²SCAN+rVV10": {"on_each_member's_sign": {"agree": 2, "disagree": 0}, "on_each_pair's_order": {"agree": 0, "disagree": 0, "too_close_to_tell": 1}, "mean_difference": 0.0245, "mean_absolute_difference_as_percent_of_the_mean_size": 33.1, "mean_absolute_difference_in_changes_between_members_as_percent_of_their_mean_size": 68.6}, "LDA against r²SCAN+rVV10": {"on_each_member's_sign": {"agree": 2, "disagree": 0}, "on_each_pair's_order": {"agree": 0, "disagree": 0, "too_close_to_tell": 1}, "mean_difference": 0.024, "mean_absolute_difference_as_percent_of_the_mean_size": 46.1, "mean_absolute_difference_in_changes_between_members_as_percent_of_their_mean_size": 95.3}, "one-shot HSE06 against r²SCAN+rVV10": {"on_each_member's_sign": {"agree": 1, "disagree": 0, "too_close_to_tell": 1}, "on_each_pair's_order": {"agree": 1, "disagree": 0}, "mean_difference": 0.0315, "mean_absolute_difference_as_percent_of_the_mean_size": 35.4, "mean_absolute_difference_in_changes_between_members_as_percent_of_their_mean_size": 26.7}}}, {"quantity": "the segregation energy from the second to the top layer, in eV for each atom of the first-named dopant", "methods_and_checks": ["Single points, in VASP unless another code is named, on r²SCAN+rVV10 structures that the learned potential PET-MAD searched, at 0 K with static nuclei. One-shot HSE06 is HSE06's energy and levels on r²SCAN+rVV10's orbitals, without self-consistency. Each member is in the lowest form that was found to keep its phase and its dopants' depth, and their sites in those needn't be alike. r²SCAN+rVV10's segregation energies, against 4 estimated from annealed surfaces (Y in ZrO2 and Al2O3, Ca in MgO and Mg in Al2O3): 143% off on average (our mark is 50%), and 3 are too large in size; 4 of 4 have the right sign. This missed our marks. Their trends across dopants, and the solution energies, are unchecked. A search with twice the effort, from another seed, found a lower form, by over 0.05 eV a cell, in 3 of 35 of the dopants' depths that keep their phase. The largest gain was 1.05 eV a cell, or 70% of their mean solution energy."], "members": [{"member": "monoclinic (P2₁/c), (-111)", "r²SCAN+rVV10": -2.032, "r²SCAN": -1.997, "PBEsol": -1.755, "LDA": -1.824, "one-shot HSE06": -1.876}, {"member": "tetragonal (P4₂/nmc), (101)", "note": "Its record lists doubts.", "r²SCAN+rVV10": -1.333, "r²SCAN": -1.325, "PBEsol": -1.111, "LDA": -1.116, "one-shot HSE06": -1.219}], "agreement": {"margin": 0.03, "all methods": {"on_each_member's_sign": {"agree": 2, "disagree": 0}, "on_each_pair's_order": {"agree": 1, "disagree": 0}}, "r²SCAN against r²SCAN+rVV10": {"on_each_member's_sign": {"agree": 2, "disagree": 0}, "on_each_pair's_order": {"agree": 1, "disagree": 0}, "mean_difference": 0.0215, "mean_absolute_difference_as_percent_of_the_mean_size": 1.3, "mean_absolute_difference_in_changes_between_members_as_percent_of_their_mean_size": 3.9}, "PBEsol against r²SCAN+rVV10": {"on_each_member's_sign": {"agree": 2, "disagree": 0}, "on_each_pair's_order": {"agree": 1, "disagree": 0}, "mean_difference": 0.25, "mean_absolute_difference_as_percent_of_the_mean_size": 14.8, "mean_absolute_difference_in_changes_between_members_as_percent_of_their_mean_size": 7.9}, "LDA against r²SCAN+rVV10": {"on_each_member's_sign": {"agree": 2, "disagree": 0}, "on_each_pair's_order": {"agree": 1, "disagree": 0}, "mean_difference": 0.212, "mean_absolute_difference_as_percent_of_the_mean_size": 12.6, "mean_absolute_difference_in_changes_between_members_as_percent_of_their_mean_size": 1.3}, "one-shot HSE06 against r²SCAN+rVV10": {"on_each_member's_sign": {"agree": 2, "disagree": 0}, "on_each_pair's_order": {"agree": 1, "disagree": 0}, "mean_difference": 0.135, "mean_absolute_difference_as_percent_of_the_mean_size": 8.0, "mean_absolute_difference_in_changes_between_members_as_percent_of_their_mean_size": 6.0}}}, {"quantity": "the solution energy in the middle, against free NH3 and H2O at 0 K, in eV for each atom of the first-named dopant", "methods_and_checks": ["Single points, in VASP unless another code is named, on r²SCAN+rVV10 structures that the learned potential PET-MAD searched, at 0 K with static nuclei. One-shot HSE06 is HSE06's energy and levels on r²SCAN+rVV10's orbitals, without self-consistency. Each member is in the lowest form that was found to keep its phase and its dopants' depth, and their sites in those needn't be alike. r²SCAN+rVV10's segregation energies, against 4 estimated from annealed surfaces (Y in ZrO2 and Al2O3, Ca in MgO and Mg in Al2O3): 143% off on average (our mark is 50%), and 3 are too large in size; 4 of 4 have the right sign. This missed our marks. Their trends across dopants, and the solution energies, are unchecked. A search with twice the effort, from another seed, found a lower form, by over 0.05 eV a cell, in 3 of 35 of the dopants' depths that keep their phase. The largest gain was 1.05 eV a cell, or 70% of their mean solution energy."], "members": [{"member": "monoclinic (P2₁/c), (-111)", "r²SCAN+rVV10": 3.304, "r²SCAN": 3.231, "PBEsol": 2.923, "LDA": 3.169, "one-shot HSE06": 2.987}, {"member": "tetragonal (P4₂/nmc), (101)", "note": "Its record lists doubts.", "r²SCAN+rVV10": 2.751, "r²SCAN": 2.697, "PBEsol": 2.402, "LDA": 2.622, "one-shot HSE06": 2.455}], "agreement": {"margin": 0.03, "all methods": {"on_each_member's_sign": {"agree": 2, "disagree": 0}, "on_each_pair's_order": {"agree": 1, "disagree": 0}}, "r²SCAN against r²SCAN+rVV10": {"on_each_member's_sign": {"agree": 2, "disagree": 0}, "on_each_pair's_order": {"agree": 1, "disagree": 0}, "mean_difference": -0.0635, "mean_absolute_difference_as_percent_of_the_mean_size": 2.1, "mean_absolute_difference_in_changes_between_members_as_percent_of_their_mean_size": 3.4}, "PBEsol against r²SCAN+rVV10": {"on_each_member's_sign": {"agree": 2, "disagree": 0}, "on_each_pair's_order": {"agree": 1, "disagree": 0}, "mean_difference": -0.365, "mean_absolute_difference_as_percent_of_the_mean_size": 12.1, "mean_absolute_difference_in_changes_between_members_as_percent_of_their_mean_size": 5.8}, "LDA against r²SCAN+rVV10": {"on_each_member's_sign": {"agree": 2, "disagree": 0}, "on_each_pair's_order": {"agree": 1, "disagree": 0}, "mean_difference": -0.132, "mean_absolute_difference_as_percent_of_the_mean_size": 4.4, "mean_absolute_difference_in_changes_between_members_as_percent_of_their_mean_size": 1.1}, "one-shot HSE06 against r²SCAN+rVV10": {"on_each_member's_sign": {"agree": 2, "disagree": 0}, "on_each_pair's_order": {"agree": 1, "disagree": 0}, "mean_difference": -0.306, "mean_absolute_difference_as_percent_of_the_mean_size": 10.1, "mean_absolute_difference_in_changes_between_members_as_percent_of_their_mean_size": 3.8}}}, {"quantity": "the solution energy in the top layer, against free NH3 and H2O at 0 K, in eV for each atom of the first-named dopant", "methods_and_checks": ["Single points, in VASP unless another code is named, on r²SCAN+rVV10 structures that the learned potential PET-MAD searched, at 0 K with static nuclei. One-shot HSE06 is HSE06's energy and levels on r²SCAN+rVV10's orbitals, without self-consistency. Each member is in the lowest form that was found to keep its phase and its dopants' depth, and their sites in those needn't be alike. r²SCAN+rVV10's segregation energies, against 4 estimated from annealed surfaces (Y in ZrO2 and Al2O3, Ca in MgO and Mg in Al2O3): 143% off on average (our mark is 50%), and 3 are too large in size; 4 of 4 have the right sign. This missed our marks. Their trends across dopants, and the solution energies, are unchecked. A search with twice the effort, from another seed, found a lower form, by over 0.05 eV a cell, in 3 of 35 of the dopants' depths that keep their phase. The largest gain was 1.05 eV a cell, or 70% of their mean solution energy."], "members": [{"member": "monoclinic (P2₁/c), (-111)", "r²SCAN+rVV10": 1.227, "r²SCAN": 1.196, "PBEsol": 1.117, "LDA": 1.282, "one-shot HSE06": 1.085}, {"member": "tetragonal (P4₂/nmc), (101)", "note": "Its record lists doubts.", "r²SCAN+rVV10": 1.286, "r²SCAN": 1.246, "PBEsol": 1.212, "LDA": 1.439, "one-shot HSE06": 1.147}], "agreement": {"margin": 0.03, "all methods": {"on_each_member's_sign": {"agree": 2, "disagree": 0}, "on_each_pair's_order": {"agree": 1, "disagree": 0}}, "r²SCAN against r²SCAN+rVV10": {"on_each_member's_sign": {"agree": 2, "disagree": 0}, "on_each_pair's_order": {"agree": 1, "disagree": 0}, "mean_difference": -0.0355, "mean_absolute_difference_as_percent_of_the_mean_size": 2.8, "mean_absolute_difference_in_changes_between_members_as_percent_of_their_mean_size": 15.3}, "PBEsol against r²SCAN+rVV10": {"on_each_member's_sign": {"agree": 2, "disagree": 0}, "on_each_pair's_order": {"agree": 1, "disagree": 0}, "mean_difference": -0.092, "mean_absolute_difference_as_percent_of_the_mean_size": 7.3, "mean_absolute_difference_in_changes_between_members_as_percent_of_their_mean_size": 61.0}, "LDA against r²SCAN+rVV10": {"on_each_member's_sign": {"agree": 2, "disagree": 0}, "on_each_pair's_order": {"agree": 1, "disagree": 0}, "mean_difference": 0.104, "mean_absolute_difference_as_percent_of_the_mean_size": 8.3, "mean_absolute_difference_in_changes_between_members_as_percent_of_their_mean_size": 166.1}, "one-shot HSE06 against r²SCAN+rVV10": {"on_each_member's_sign": {"agree": 2, "disagree": 0}, "on_each_pair's_order": {"agree": 1, "disagree": 0}, "mean_difference": -0.141, "mean_absolute_difference_as_percent_of_the_mean_size": 11.2, "mean_absolute_difference_in_changes_between_members_as_percent_of_their_mean_size": 5.1}}}, {"quantity": "the change in the top's vacuum level over the bottom's, with the dopants in the top layer, in eV", "methods_and_checks": ["Single points, in VASP unless another code is named, on r²SCAN+rVV10 structures that the learned potential PET-MAD searched, at 0 K with static nuclei. One-shot HSE06 is HSE06's energy and levels on r²SCAN+rVV10's orbitals, without self-consistency. Each member is in the lowest form that was found to keep its phase and its dopants' depth, and their sites in those needn't be alike. It hasn't been checked against measurements. A search with twice the effort, from another seed, found a lower form, by over 0.05 eV a cell, in 3 of 35 of the dopants' depths that keep their phase. The largest gain was 1.05 eV a cell, or 70% of their mean solution energy. With hydrogen on the faces, the levels depend on which of several nearly tied arrangements is lowest. In 33 of our first 94 watered films with several forms, those within 0.1 eV of each other differed by over 0.5 eV in the vacuum's step, and by up to 1.9 eV, or 30% of an ionisation energy. A doped film often has several nearly tied forms, and which is lowest can change the vacuum's step by 1 eV, or as much as its whole size."], "members": [{"member": "monoclinic (P2₁/c), (-111)", "r²SCAN+rVV10": -0.85, "r²SCAN": -0.85, "PBEsol": -0.83, "LDA": -0.85}, {"member": "tetragonal (P4₂/nmc), (101)", "note": "Its record lists doubts.", "r²SCAN+rVV10": -0.65, "r²SCAN": -0.65, "PBEsol": -0.6, "LDA": -0.6}], "agreement": {"margin": 0.05, "all methods": {"on_each_member's_sign": {"agree": 2, "disagree": 0}, "on_each_pair's_order": {"agree": 1, "disagree": 0}}, "r²SCAN against r²SCAN+rVV10": {"on_each_member's_sign": {"agree": 2, "disagree": 0}, "on_each_pair's_order": {"agree": 1, "disagree": 0}, "mean_difference": 0.0, "mean_absolute_difference_as_percent_of_the_mean_size": 0.0, "mean_absolute_difference_in_changes_between_members_as_percent_of_their_mean_size": 0.0}, "PBEsol against r²SCAN+rVV10": {"on_each_member's_sign": {"agree": 2, "disagree": 0}, "on_each_pair's_order": {"agree": 1, "disagree": 0}, "mean_difference": 0.035, "mean_absolute_difference_as_percent_of_the_mean_size": 4.7, "mean_absolute_difference_in_changes_between_members_as_percent_of_their_mean_size": 15.0}, "LDA against r²SCAN+rVV10": {"on_each_member's_sign": {"agree": 2, "disagree": 0}, "on_each_pair's_order": {"agree": 1, "disagree": 0}, "mean_difference": 0.025, "mean_absolute_difference_as_percent_of_the_mean_size": 3.3, "mean_absolute_difference_in_changes_between_members_as_percent_of_their_mean_size": 25.0}}}]}